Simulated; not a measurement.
{"formula": "BiGaTeO6", "space_group": "P312", "property": "Seebeck coefficient against doping and temperature", "of": {"carriers": "holes"}, "method": {"name": "Boltzmann equation at a constant relaxation time, on r²SCAN's bands with spin–orbit coupling", "program": "The DFT code and BoltzTraP2 26.3.1"}, "notes": ["BoltzTraP2 interpolated the bands from 138 k-points that symmetry leaves distinct, and misses further points near the edges by about 1 meV.", "Each mass is that of one parabolic band with as many holes and the same conductivity or Seebeck coefficient.", "The values without an axis are for grains of all orientations side by side.", "While one sign of carrier conducts, the coefficient depends on how the relaxation time changes with energy, and not on its length. The second set of values has scattering in proportion to the density of states, which in doped crystals missed measurements by more, nearly always falling short, and sometimes had the wrong sign.", "Doping only moves the Fermi level in the static crystal's bands, which is crude at 10²¹ per cm³. Phonon drag and polarons are left out, and whether the crystal can be so doped or so heated isn't calculated.", "The remaining notes are on the crystal's structure and ground state.", "With spin–orbit coupling a gap in r²SCAN is usually too narrow, so it needn't be nearer the real one than the gap without."], "caution": "Some of these results are doubtful; see the notes after them.", "values": {"net_doping_per_cm3": [1e+18, 1e+19, 1e+20, 1e+21], "seebeck_coefficient_microvolt_per_K": {"300 K": [494, 298, 126, 45], "600 K": [594, 397, 211, 94], "900 K": [666, 469, 278, 134]}, "seebeck_coefficient_with_scattering_by_density_of_states_microvolt_per_K": {"300 K": [438, 244, 82, 1], "600 K": [528, 332, 146, 16], "900 K": [584, 386, 195, 44]}, "seebeck_coefficient_by_axis_microvolt_per_K": {"a": {"300 K": [493, 298, 126, 44], "600 K": [594, 397, 210, 92], "900 K": [665, 468, 277, 132]}, "c": {"300 K": [494, 299, 126, 45], "600 K": [595, 398, 212, 95], "900 K": [668, 470, 280, 136]}}, "conductivity_over_relaxation_time_1e18_per_ohm_m_s": {"300 K": [0.043, 0.43, 4.1, 31], "600 K": [0.039, 0.39, 3.8, 30], "900 K": [0.035, 0.35, 3.4, 28]}, "conductivity_over_relaxation_time_by_axis_1e18_per_ohm_m_s": {"a": {"300 K": [0.036, 0.36, 3.4, 26], "600 K": [0.033, 0.33, 3.1, 25], "900 K": [0.029, 0.29, 2.8, 23]}, "c": {"300 K": [0.057, 0.57, 5.4, 42], "600 K": [0.052, 0.52, 5.0, 40], "900 K": [0.047, 0.46, 4.5, 38]}}, "fermi_level_below_the_valence_band_top_eV": {"300 K": [-0.08, -0.02, 0.07, 0.28], "600 K": [-0.23, -0.1, 0.03, 0.26], "900 K": [-0.4, -0.22, -0.03, 0.23]}, "conductivity_mass_in_electron_masses": {"300 K": [0.65, 0.65, 0.69, 0.9], "600 K": [0.72, 0.72, 0.75, 0.94], "900 K": [0.81, 0.81, 0.83, 0.99]}, "seebeck_mass_in_electron_masses": {"300 K": [1.0, 1.0, 1.0, 1.5], "600 K": [1.1, 1.1, 1.1, 1.7], "900 K": [1.3, 1.3, 1.3, 1.7]}, "highest_power_factor_over_relaxation_time_1e10_W_per_m_K2_s": {"300 K": 6.5, "600 K": 26, "900 K": 51}, "doping_at_that_power_factor_per_cm3": {"300 K": 9e+19, "600 K": 1e+21, "900 K": 1e+21}, "seebeck_coefficient_at_that_power_factor_microvolt_per_K": {"300 K": 131, "600 K": 94, "900 K": 134}, "with_a_coefficient_of_at_least_100_microvolt_per_K": {"highest_power_factor_over_relaxation_time_1e10_W_per_m_K2_s": {"600 K": 24}, "doping_at_that_power_factor_per_cm3": {"600 K": 8e+20}, "seebeck_coefficient_at_that_power_factor_microvolt_per_K": {"600 K": 100}}, "gap_of_these_bands_eV": 2.31}, "structure": {"cell": {"a": 5.163, "c": 5.01}, "sites": [["Bi", "1a", 0, 0, 0], ["Ga", "1d", "1/3", "2/3", 0.5], ["Te", "1f", "2/3", "1/3", 0.5], ["O", "6l", 0.3741, 0.0073, 0.2854]], "relaxed_in": "r²SCAN", "starting_structure": "a calculated one from the Open Quantum Materials Database"}, "ground_state": {"method": "r²SCAN", "program": "dft", "energy_above_hull_meV_per_atom": 0, "magnetic_order": "none"}, "notes_on_the_results": {"notes": ["The bands have a gap of 2.31 eV, against a gap of 2.84 eV without spin–orbit coupling.", "Within 0.3 eV of their top, the valence bands have maxima at a point near k = (0.33, 0.33, 0.15) (2 valleys). Here k is in the reciprocal axes of the conventional cell. Valleys with a barrier of under 15 meV between them count as one.", "The highest power factor is sought among the dopings of 10¹⁷ to 10²¹ per cm³ that give the coefficient the carriers' own sign, and leave the Fermi level within 0.5 eV of the gap. At 600 and 900 K it is still rising at one of those limits. At 600 K its coefficient is under 100 μV/K in size, so the carriers' own conduction of heat would leave a poor thermoelectric.", "The remaining notes are on the crystal's structure and ground state.", "Without spin–orbit coupling, a wide gap in r²SCAN of an oxide of Bi is typically within about 10% of the measured edge of absorption."], "on_the_method": {"known_error": "In our only tests with gaps over 1 eV in r²SCAN, on three oxides and TiCoSb, whose gaps reach 2.2 eV, it fell short of all 14 measured coefficients, typically by a third."}}, "run_times": {"this_property": ["r²SCAN+SOC single point with band energies, 2 runs (9 atoms, 96 k-points): 17 s (bands at 52 k-points) and 19 s (bands at 112 k-points) on 16 vCPUs (AMD EPYC).", "r²SCAN+SOC single point with band energies (9 atoms, 96 k-points, bands at 6 k-points): 16 s on 4 vCPUs (AMD EPYC).", "BoltzTraP2, band interpolation and Boltzmann transport (9 atoms, 6 bands, 138 irreducible k-points): 9 s on 4 vCPUs (Intel Xeon).", "BoltzTraP2, band interpolation and search for valleys (9 atoms, 6 bands, 138 irreducible k-points): 4 s on 4 vCPUs (Intel Xeon).", "Together these used 12 vCPU-minutes."]}}